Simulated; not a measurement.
{"film": "amorphous Ga₂O₃", "defect": "one added H", "method": "Plane-wave PAW DFT in VASP 6.6.1, with the potentials In_d, Ga_d_GW, Zn, O and H, at 450 eV, in a periodic amorphous cell of about 72 metal atoms, made self-consistent at the one k-point (¼, ¼, ¼). Each run begins with a rough one in PBEsol, which in a charged cell gives a BRMIX warning, as it starts from neutral atoms. Every run is a single point at a structure that r²SCAN relaxed in our DFT code, in a cell that a learned potential had quenched. A defect's structure is a minimum from a search about one site. It needn't be the lowest there, nor its charge the stable one. The cell has one defect for about 100 O, and a uniform background cancels any charge. Its O are matched to the perfect film's by the least movement, which also names any vacant site, and a distance from the defect is from the nearest of that site and its H. The O K edge is the absorption of X-rays by one O's 1s electron, in the dipole approximation, as the mean of three polarisations. The cell is made self-consistent, without spin, with a whole 1s electron or half of one taken from that O and from the cell, in the meta-GGA r²SCAN or LAK. With that density held, the empty levels are found at four special k-points. A line's energy is its level, plus the cost in total energy of the whole hole in the same functional, plus one constant for each method, which puts crystalline ZnO's highest peak at 537.6 eV, the median of seven published spectra, which span 1.1 eV. Lines are Gaussians, 1 eV wide at half height, and there are no vibrations or excitations of a second electron. Everything is for 528 to 548 eV. The edge is where the cross-section first reaches 0.25 Mb, the mean energy is weighted by it, and a peak is a maximum that stands out by 3% of the highest. An initial-state shift is the depth of r²SCAN's 1s level with no hole, less the mean in the perfect cell. For that, the levels of the half of the atoms that lie furthest from the defect are aligned with the perfect cell's. The O is the hydroxyl's, or at a vacancy the one within 4 Å whose level the vacancy changes most, up or down. It's compared with the O at the same site of the perfect film. A film's spectrum would be the mean over all its O. The initial-state shifts aren't corrected for the charged defect's periodic images or background. In, Ga and Zn count as bonded to O within 2.65, 2.35 and 2.5 Å, and to H within 2.45, 2.2 and 2.25, and H to O within 1.3.", "film's_making": "The film is modelled by 8 cubic, periodic and stoichiometric cells of 180 atoms, with no surface and no hydrogen of their own. A learned potential cooled each from a melt, at 10 K/ps from 1,900 to 700 K, at no pressure. r²SCAN relaxed the cells to zero pressure, though a cube keeps a shear stress of about 1 GPa, and aged them: it put a vacancy (neutral, and +2) or a proton at each O, or a hydride beside each metal atom, relaxed, undid that and relaxed again, and kept any form that was over 0.04 eV lower with no O–O or metal–metal bond. A wider search can still find lower ones. A sputtered or ALD film isn't made so, and its structure may differ.", "known_errors": "At three sites in r²SCAN with a whole hole, a 3×3×3 mesh in place of the four k-points changed the cross-section by 1% on average, and moved the edge and peaks by at most 0.1 eV, though a faint peak can come or go. No larger cell was tried, and no second code has repeated a spectrum.", "lab_check": "Six measured peaks of crystalline β-Ga₂O₃, In₂O₃ and Mg(OH)₂ were compared with our nearest ones. On the scale that we had fixed beforehand, from the highest peaks of ZnO and MgO, r²SCAN's with a whole hole were 1.0 eV off on average, or 30% of the peaks' spacing, which misses our bar of 15%. That matched different peaks of MgO, so after seeing the spectra we set the scale here on ZnO alone. On it the miss is 0.5 eV (15%) with a whole hole in either functional, which is no fresh test. Half a hole does as well on the oxides, but gives no separate first peak in the hydroxide. The heights weren't checked, and we found no measured spectrum of a film like these or of a defect.", "series": "O K edges: added H atoms in amorphous Ga₂O₃", "cell": {"name": "cell 8, site 129", "atoms_with_no_defect": "Ga72 O108", "side_Å": 12.96, "film's_density_g/cm³": 5.26}, "charge": "+1", "hydrogen_is": "a hydroxyl", "atoms_within_4_Å_of_the_defect_or_described_below,_by_their_numbers_in_this_cell,_xyz_in_Å": "H 180: 0.00 0.00 0.00; O 128: -0.08 0.44 -0.87; O 139: 1.67 -0.19 0.96; Ga 28: 1.85 1.15 -0.85; Ga 38: -1.88 1.07 -1.01; Ga 21: 1.87 -1.88 0.30; O 138: -0.29 1.29 2.33; Ga 51: 0.49 -1.22 -2.37; O 103: 0.66 -2.47 -1.01; O 119: 2.18 -0.51 -1.71; O 129: -2.85 -0.31 -0.32; O 112: -1.49 2.60 0.00; Ga 63: 1.29 0.37 2.69; Ga 31: -0.07 2.74 1.24; O 179: 1.44 2.67 0.27; O 135: -1.40 -1.16 2.56; O 141: -1.38 -1.11 -2.61; O 79: -2.03 -2.65 0.08; Ga 32: -2.76 -1.33 1.33; Ga 50: -0.44 -3.53 0.04; O 91: 0.91 -3.18 1.34; Ga 16: -2.74 -1.84 -1.51; O 105: 1.49 2.44 -2.25; Ga 3: -1.99 0.88 3.10; O 73: -2.33 1.43 -2.75; O 144: 0.44 0.27 -3.96", "O": "atom 128", "is": "a hydroxyl's O", "neighbours_(and_how_many_O_each_metal_has)": "Ga at 1.91 Å (4 O), Ga at 2.05 Å (6 O), Ga at 2.30 Å (6 O); H at 0.976 Å", "from_the_defect_Å": 0.98, "in_the_perfect_film": "Ga at 1.82 Å (4 O), Ga at 1.90 Å (6 O), Ga at 1.96 Å (6 O)", "moved_from_there_Å": 0.29, "initial-state_shift_in_r²SCAN_eV": 1.14, "of_which_the_change_from_the_perfect_film_eV": 1.76, "absorption_in_the_perfect_film": {"cross-section_in_Mb_at_every_0.5_eV_from_528_eV": {"r²SCAN, whole hole": "0.00 0.00 0.00 0.00 0.00 0.00 0.00 0.02 0.07 0.16 0.33 0.53 0.67 0.84 1.03 0.95 0.82 0.74 0.67 0.68 0.80 0.91 1.01 1.01 0.90 0.79 0.71 0.66 0.63 0.57 0.51 0.45 0.39 0.36 0.35 0.32 0.31 0.32 0.31 0.32 0.35", "r²SCAN, half a hole": "0.00 0.00 0.00 0.00 0.00 0.00 0.01 0.04 0.09 0.16 0.28 0.40 0.49 0.68 0.89 0.94 0.87 0.77 0.70 0.72 0.79 0.94 1.10 1.14 1.10 1.04 0.98 0.94 0.88 0.82 0.75 0.63 0.54 0.50 0.43 0.39 0.40 0.39 0.38 0.42 0.43", "LAK, whole hole": "0.00 0.00 0.00 0.00 0.00 0.00 0.01 0.03 0.08 0.17 0.33 0.50 0.62 0.80 1.03 0.98 0.83 0.72 0.61 0.63 0.77 0.89 0.94 0.93 0.85 0.76 0.68 0.63 0.60 0.56 0.51 0.46 0.40 0.36 0.35 0.32 0.32 0.33 0.32 0.32 0.34"}, "peaks_in_eV_(and_Mb)": {"r²SCAN, whole hole": "535.1 (1.03), 539.2 (1.02)", "r²SCAN, half a hole": "535.4 (0.94), 539.4 (1.14)", "LAK, whole hole": "535.1 (1.04), 539.1 (0.94)"}, "edge_eV": {"r²SCAN, whole hole": 532.79, "r²SCAN, half a hole": 532.89, "LAK, whole hole": 532.76}, "mean_energy_eV": {"r²SCAN, whole hole": 539.21, "r²SCAN, half a hole": 539.79, "LAK, whole hole": 539.24}}, "absorption_with_the_defect": {"cross-section_in_Mb_at_every_0.5_eV_from_528_eV": {"r²SCAN, whole hole": "0.00 0.00 0.00 0.00 0.00 0.00 0.00 0.00 0.00 0.00 0.01 0.04 0.11 0.25 0.57 1.08 1.67 1.77 1.25 0.84 0.72 0.67 0.65 0.75 0.97 1.14 1.18 1.15 0.98 0.71 0.51 0.41 0.36 0.33 0.31 0.30 0.31 0.32 0.33 0.32 0.36", "r²SCAN, half a hole": "0.00 0.00 0.00 0.00 0.00 0.00 0.00 0.00 0.00 0.00 0.01 0.03 0.07 0.16 0.31 0.47 0.71 1.21 1.46 1.19 0.93 0.76 0.69 0.77 0.91 1.18 1.47 1.57 1.44 1.18 0.92 0.69 0.52 0.45 0.44 0.43 0.42 0.41 0.38 0.40 0.45", "LAK, whole hole": "0.00 0.00 0.00 0.00 0.00 0.00 0.00 0.00 0.00 0.00 0.01 0.05 0.13 0.28 0.61 1.13 1.62 1.62 1.17 0.84 0.72 0.67 0.62 0.66 0.88 1.10 1.14 1.09 0.97 0.75 0.54 0.43 0.38 0.34 0.32 0.30 0.31 0.31 0.31 0.31 0.34"}, "peaks_in_eV_(and_Mb)": {"r²SCAN, whole hole": "536.3 (1.83), 540.9 (1.18)", "r²SCAN, half a hole": "536.9 (1.47), 541.5 (1.57)", "LAK, whole hole": "536.2 (1.71), 540.8 (1.14)"}, "edge_eV": {"r²SCAN, whole hole": 534.49, "r²SCAN, half a hole": 534.82, "LAK, whole hole": 534.43}, "mean_energy_eV": {"r²SCAN, whole hole": 539.71, "r²SCAN, half a hole": 540.6, "LAK, whole hole": 539.72}}, "change_from_the_perfect_film_eV": {"edge": {"r²SCAN, whole hole": 1.7, "r²SCAN, half a hole": 1.93, "LAK, whole hole": 1.67}, "mean energy": {"r²SCAN, whole hole": 0.5, "r²SCAN, half a hole": 0.8, "LAK, whole hole": 0.48}}, "run_times": ["r²SCAN ground state, with core levels and field gradients, in VASP, 2 runs (180 to 181 atoms): 736 to 796 s each on 16 vCPUs (AMD EPYC).", "r²SCAN single point with a core hole, and its absorption at that density, in VASP, 2 runs (180 to 181 atoms): 1,562 to 2,853 s each on 16 vCPUs (AMD EPYC).", "r²SCAN single point with half a core hole, and its absorption at that density, in VASP, 2 runs (180 to 181 atoms): 1,801 to 2,845 s each on 16 vCPUs (AMD EPYC, Intel Xeon).", "LAK single point with a core hole, and its absorption at that density, in VASP, 2 runs (180 to 181 atoms): 1,674 to 1,894 s each on 16 vCPUs (AMD EPYC).", "LAK ground state, with core levels and field gradients, in VASP, 2 runs (180 to 181 atoms): 647 to 866 s each on 16 vCPUs (AMD EPYC, Intel Xeon)."]}